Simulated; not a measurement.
{"formula": "YRhGe", "space_group": "Pnma", "property": "electric field gradients and quadrupole couplings", "method": {"name": "r²SCAN", "program": "dft", "known_error": "In our tests on 74 crystals, 83 quadrupole couplings of various elements lay typically 10% from the measured ones, and within 25% four times in five, though small ones can be far off."}, "notes": ["The gradients are for atoms at rest. Vzz is the tensor's principal value of largest size. A coupling is the size of eQVzz/h, for the isotope's tabulated quadrupole moment Q (Stone, IAEA, INDC(NDS)-0833, 2021)."], "caution": "Some of these results are doubtful; see the notes after them.", "structure": {"cell": {"a": 6.93, "b": 4.294, "c": 7.541}, "sites": [["Y", "4c", 0.0024, 0.25, 0.1957], ["Rh", "4c", 0.1545, 0.25, 0.5679], ["Ge", "4c", 0.2901, 0.25, 0.896]], "relaxed_in": "r²SCAN", "starting_structure": "a calculated one from the Materials Project"}, "values": {"sites": {"Y": {"Vzz_1e21_V_per_m2": 3.4, "asymmetry": 0.81}, "Rh": {"Vzz_1e21_V_per_m2": 5.08, "asymmetry": 0.41}, "Ge": {"Vzz_1e21_V_per_m2": 3.67, "asymmetry": 0.53, "Vzz_axis": "at 67° to its shortest bond (to Rh)", "isotope": "73Ge", "quadrupole_coupling_size_MHz": 17.4, "highest_NQR_line_MHz": 2.84}}}, "ground_state": {"method": "r²SCAN", "program": "dft", "energy_above_hull_meV_per_atom": 0, "magnetic_order": "none"}, "notes_on_the_results": {"notes": ["By Löwdin's projections, Ge's p orbital along the axis of Vzz holds 1.01 electrons, and the two across it 1.05 each on average. These counts move charge from anions to cations, so they compare only between sites with like neighbours, and to about 0.03 electron. In our tests an imbalance of under 0.2 electron followed the gradient poorly.", "At Y and Rh, a coarser mesh of k-points may change the gradient by up to a quarter, or by 0.04 × 10²¹ V/m² where it is small.", "Where the asymmetry is near 1, Vzz's sign and axis say little."]}, "run_times": {"this_property": ["r²SCAN single point with electric field gradients, 2 runs (12 atoms): 10 s (400 k-points) and 14 s (840 k-points) on 16 vCPUs (AMD EPYC).", "r²SCAN single point (12 atoms, 400 k-points): 13 s on 16 vCPUs (AMD EPYC).", "Together these used 9.9 vCPU-minutes."]}}